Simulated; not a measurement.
{"formula": "CaIn5S8", "space_group": "F-43m", "property": "relaxed structure and formation energy", "method": {"name": "r²SCAN+rVV10", "program": "dft"}, "notes": ["A learned potential took the relaxation's first steps, and DFT finished it. No distortion of lower symmetry was looked for, except any that an order of spins or orbitals brings, so the crystal may be unstable against one.", "The hull is built from a list of measured and predicted phases of these elements, in the same method. Most of those were relaxed by a learned potential and then loosely by DFT, which in a few left the potential's cell as it was.", "The states at the Fermi level are averaged over about 0.1 eV.", "A label such as In1 counts that element's sites, in the structure's order.", "The formation energy is relative to fcc Ca, fcc In and orthorhombic S₈.", "Our list of phases has no other structure of this formula, so none was compared."], "values": {"formation_energy_eV_per_atom": -0.935, "energy_above_hull_meV_per_atom": 73, "cohesive_energy_eV_per_atom": 3.8, "band_gap_eV": 0.0, "states_at_fermi_level_per_eV_per_atom": 0.21, "unenhanced_sommerfeld_coefficient_mJ_per_K2_per_mol_of_atoms": 0.5, "density_g_per_cm3": 4.26, "volume_Å3_per_atom": 24.25, "magnetic_order": "none", "dimensions_of_bonding": 3, "is_polar": false, "nearest_neighbours_Å": {"In–S": 2.58, "Ca–S": 2.64}, "neighbours": {"Ca": "4 S at 2.64 Å [CaS₄ tetrahedron]", "In1": "4 S at 2.58 Å [InS₄ tetrahedron]", "In2": "6 S (3 at 2.62 and 3 at 2.68 Å) [InS₆ octahedron, angles 85 to 95°]", "S1": "4 In (1 at 2.58 and 3 at 2.68 Å)", "S2": "3 In at 2.62 Å and 1 Ca at 2.64 Å"}, "shortest_distances_of_other_pairs_Å": {"In–In": 3.86}, "lowest_mixture_of_other_formulas": [{"formula": "In2S3", "space_group": "I4_1/amd", "share_of_atoms": 0.714, "formation_energy_eV_per_atom": -0.772, "structure_is_from": "the Materials Project"}, {"formula": "CaS", "space_group": "Fm-3m", "share_of_atoms": 0.143, "formation_energy_eV_per_atom": -2.485, "structure_is_from": "the Materials Project"}, {"formula": "InS", "space_group": "Pnnm", "share_of_atoms": 0.143, "formation_energy_eV_per_atom": -0.706, "structure_is_from": "the Materials Project"}], "energy_above_that_mixture_meV_per_atom": 73}, "structure": {"cell": {"a": 11.074}, "sites": [["Ca", "4a", 0, 0, 0], ["In", "4c", 0.25, 0.25, 0.25], ["In", "16e", 0.6266, 0.6266, 0.6266], ["S", "16e", 0.3848, 0.3848, 0.3848], ["S", "16e", 0.8625, 0.8625, 0.8625]], "relaxed_in": "r²SCAN+rVV10", "before_relaxation": {"source": "a calculated one from the Alexandria database", "space_group": "F-43m", "cell": {"a": 11.219}, "sites": [["Ca", "4a", 0, 0, 0], ["In", "4c", 0.25, 0.25, 0.25], ["In", "16e", 0.6266, 0.6266, 0.6266], ["S", "16e", 0.3855, 0.3855, 0.3855], ["S", "16e", 0.8623, 0.8623, 0.8623]]}}, "notes_on_the_results": {"notes": ["Through its 4 S, Ca shares corners with 12 In. Through its 4 S, In1 shares corners with 12 In (In–S–In 121°). Through its 6 S, In2 shares edges with 6 In, and corners with 3 Ca and 3 In (In–S–In 121°).", "No moments survive from a start with parallel spins.", "Its Fermi level lies about 1.6 eV above a gap of about 0.9 eV, with 1 electron between them for every 14 atoms."], "on_the_method": {"known_error": "On compounds with a large volume per atom in our tests, it missed measured formation enthalpies by 0.06 eV per atom and volumes by 1.7% on average. Its competing phases and elements may have used any of our builds. Put on one zero, their energies agreed within 0.13 meV per atom in nine of ten, but about one magnetic run in fifty ended in another state."}}, "run_times": {"relaxation_and_ground_state": ["The learned potential PET-MAD, first guess at the structure, which DFT may not use (14 atoms): 9 s on 4 vCPUs (AMD EPYC).", "r²SCAN+rVV10 single point, 4 runs (14 atoms): from 9 s (5×5×5 k-mesh, light settings) to 20 s (7×7×7 k-mesh) on 4 vCPUs (AMD EPYC), summing to 63 s.", "r²SCAN+rVV10 relaxation, 2 runs (14 atoms): 12 s (5×5×5 k-mesh, 5 steps) and 13 s (7×7×7 k-mesh, 4 steps) on 16 vCPUs (AMD EPYC).", "r²SCAN+rVV10 single point with band energies (14 atoms, 5×5×5 k-mesh, bands at 47 k-points): 11 s on 16 vCPUs (AMD EPYC).", "Together these used 14 vCPU-minutes."]}}